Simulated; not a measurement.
{"formula": "Fe2Ni9Pd", "space_group": "P4/mmm", "property": "magnetocrystalline anisotropy and orbital moments", "method": {"name": "r²SCAN with spin–orbit coupling, in the projected form, by second variation, summed by tetrahedra", "program": "dft", "known_error": "On 20 ferromagnetic metals in our tests, given their measured structures and orders, it had the measured easy direction for 16 and the anisotropy constant within a factor of two for 10, but another order can reverse its sign. r²SCAN has no unique form for spins that can tilt. On 60 random magnets with small cells, in the DFT code but with smearing, older PAW data and coarser k-meshes, the spin–orbit part in its multicollinear form, which we trust less, differed from the projected form's by a median of 21%, and had the other sign for 6. In the projected form, second variation came within 10% of self-consistent runs for 56 of the 58 of those that had both."}, "notes": ["The anisotropy is for 0 K, and includes the dipolar energy. We haven't tested the orbital moments against measurements.", "An element's sites are numbered as they come in the structure.", "The remaining notes are on the crystal's structure and ground state.", "r²SCAN puts the magnetic metals Cr, Fe and Co too low in energy beside many of their compounds, so one that has been made can seem unstable, most of all where that element is among its competing phases.", "r²SCAN can give a metal moments that are too large, or that the real one lacks, and can choose the wrong order."], "caution": "Some of these results are doubtful; see the notes after them.", "values": {"anisotropy_constant_MJ_per_m3": 0.0086, "anisotropy_energy_meV_per_magnetic_atom": 0.0006, "easy_axis": "c", "direction_is_clear_of_the_k_point_error": false, "spin_magnetisation_T": 1.12, "orbital_moments_μB": {"spins along c": {"Fe": 0.051, "Ni1": 0.052, "Ni2": 0.045, "Ni3": 0.044, "Ni4": 0.049, "Pd": 0.032}, "spins along a": {"Fe": 0.053, "Ni1": 0.054, "Ni2": 0.044, "Ni3": 0.044, "Ni4": 0.049, "Pd": 0.022}}}, "structure": {"cell": {"a": 3.551, "c": 10.592}, "sites": [["Fe", "2g", 0, 0, 0.335], ["Ni", "1c", 0.5, 0.5, 0], ["Ni", "2e", 0, 0.5, 0.5], ["Ni", "2h", 0.5, 0.5, 0.3369], ["Ni", "4i", 0, 0.5, 0.1752], ["Pd", "1a", 0, 0, 0]], "relaxed_in": "r²SCAN", "starting_structure": "a calculated one from the Alexandria database"}, "ground_state": {"method": "r²SCAN", "program": "dft", "energy_above_hull_meV_per_atom": 24, "magnetic_order": "ferromagnetic"}, "notes_on_the_results": {"notes": ["Spin–orbit coupling is added to the collinear state by second variation. In r²SCAN the spin moments within atomic spheres are Fe 3.15, Ni1 0.82, Ni2 0.81, Ni3 0.81, Ni4 0.80, Pd 0.19 μB. The magnetic atoms are taken to be those of Fe, Ni1, Ni2, Ni3 and Ni4.", "The easy axis comes out as c. Spins at right angles to it, along a, cost 0.0006 meV per magnetic atom more, so K = 0.0086 MJ/m³, to within about 0.0305 from the k-points and how they are summed. K is too near its error, so which direction is easier isn't settled.", "In meV per magnetic atom, the energy along a less that along c is made of +0.0018 from spin–orbit coupling in second variation with smearing, +0.0035 from removing the smearing and −0.0046 from the dipolar fields between the atoms (without a sample's shape). Half the change in each element's spin–orbit energy is Fe −0.0131, Ni −0.0198, Pd +0.0343. That splits what two elements cause together equally between them, and would add up to the first part if second order were exact. The shares leave out what removing the smearing adds, so they are at best a rough guide to which element causes the anisotropy.", "Orbital moments are means over a site's atoms, projected on orthogonalised (Löwdin) atomic orbitals, in second variation, and positive where parallel to the atom's spin.", "The anisotropy field 2|K|/M would be 0.0192 T and the hardness 0.09, but no field, magnetic hardness or energy product is given as a value, since K's sign isn't settled.", "The elements' parts nearly cancel, so second variation may be far off a self-consistent result.", "The dipolar part is summed over the spin density of the run without spin–orbit coupling. It leaves out each atom's field on itself, taking an atom to be all the points that lie nearest to it.", "In its projected form, r²SCAN sees the spin density only along the direction that is being tested, so a tilt of the spins away from that direction has no exchange field.", "The finest k-mesh has 2,304 points. The directions' energies are summed on it by tetrahedra, which have no smearing but converge more slowly with the k-mesh. The density, the spin and orbital moments and the elements' shares have a Gaussian smearing of 0.1 eV. The PAW data and the cutoff, of 561 eV, are the defaults of the DFT code."]}, "run_times": {"this_property": ["r²SCAN single point (12 atoms, 288 k-points, spin-polarised): 58 s on 4 vCPUs (Intel Xeon).", "NumPy and SciPy, dipolar sum over the spin density: 10 s on 4 vCPUs (Intel Xeon).", "r²SCAN single point with force-theorem magnetic anisotropy, continued from the converged state (12 atoms, 288 k-points, 2,304-point k-mesh for the non-self-consistent bands, spin-polarised): 9.5 min on 4 vCPUs (Intel Xeon).", "Together these used 42 vCPU-minutes."]}}